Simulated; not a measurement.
{"formula": "CoAl", "space_group": "Pm-3m", "property": "relaxed structure and ground state", "method": {"name": "PBEsol", "program": "VASP 6.6.1", "in_general": "The crystal is relaxed with density functional theory in VASP, a plane-wave PAW code, using PBEsol, a GGA functional, with spin. DFT starts from a learned potential's guess (PET-MAD or PET-OMat) where that lies near the starting structure, and from the starting structure too where the guess goes far. A few collinear magnetic orders are tried wherever a moment survives, and the relaxation keeps the starting symmetry unless such an order lowers it. All this is at 0 K, for perfectly ordered crystals, without zero-point energy, spin–orbit coupling, a Hubbard U or long-range dispersion forces. VASP gives the energies, forces and stresses, and our own optimiser moves the atoms and the cell, with the stress corrected for the finite cutoff."}, "values": {"volume_Å3_per_atom": 11.26, "density_g_per_cm3": 6.34, "formation_energy_eV_per_atom": -0.618, "band_gap_eV": 0.0, "magnetic_order": "none"}, "structure": {"cell": {"a": 2.824}, "sites": [["Co", "1a", 0, 0, 0], ["Al", "1b", 0.5, 0.5, 0.5]], "relaxed_in": "PBEsol", "starting_structure": "a calculated one from the Open Quantum Materials Database", "before_relaxation": {"space_group": "Pm-3m", "cell": {"a": 2.82}, "sites": [["Co", "1a", 0, 0, 0], ["Al", "1b", 0.5, 0.5, 0.5]]}}, "notes_on_the_results": {"notes": ["Relaxed CoAl: space group Pm-3m, 2 atoms in the primitive cell, 11.26 Å³ per atom, 6.34 g/cm³", "Neighbours: Co has 8 Al at 2.45 Å and 6 Co at 2.82 Å. Al has 8 Co at 2.45 Å and 6 Al at 2.82 Å.", "Formation energy: −0.618 eV per atom, from ferromagnetic hcp Co (space group P6_3/mmc) and fcc Al (space group Fm-3m).", "Magnetism: no moments. No lower state came from starting with parallel or opposed spins.", "Band gap (PBEsol): none, so it is a metal. The density of states at the Fermi level, averaged over about 0.1 eV, is 0.36 per eV per atom."]}, "run_times": {"this_calculation": ["VASP, PBEsol single point, 6 runs (light settings): from 5 s (2 atoms, 2,048 k-points) to 23 s (4 atoms, 1,024 k-points, spin-polarised) on 16 vCPUs, summing to 85 s.", "The learned potential PET-OMat, finite-difference Hessian to precondition DFT's relaxation, 2 runs (2 atoms): 8 to 10 s each on 4 vCPUs (AMD EPYC).", "VASP, PBEsol relaxation, 2 runs (2 atoms, 3 steps): 16 s (2,048 k-points) and 19 s (4,394 k-points) on 16 vCPUs (AMD EPYC).", "VASP, PBEsol single point with band energies (2 atoms, 2,048 k-points, bands at 176 k-points): 10 s on 16 vCPUs (AMD EPYC).", "Together these used 36 vCPU-minutes."]}}